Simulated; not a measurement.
{"material": "amorphous SiO₂/largely crystalline HfO₂ with an oxide layer of 75% La and 25% Zr", "family": "dipole layers between amorphous silica and largely crystalline hafnia", "design": {"dopant": "La", "codopant": "Zr", "share": 25}, "added_cations_1e14_per_cm2": {"La": 5.44, "Zr": 1.81}, "method": "Learned potentials made this structure. NEP89 quenched the two films, and PET-MAD relaxed them, and then, with every mass set to 25 u, melted the middle of the stack at 5000 K, held it at 3200 K for 4.5 ps, cooled it to 1400 K in 9 ps and then to 100 K, and relaxed it. r²SCAN at 500 eV (PAW, Γ point, dipole correction) then relaxed it for up to 12 steps, towards 0.12 eV/Å. Atoms tagged 0 stayed where the potentials put them, and those tagged 2 moved as one body. The undoped stacks' and crystalline oxides' values were calculated beforehand in the DFT code, with the same PAW files. A threshold shift is the vacuum step of a blank, which is the same stack with a layer of HfO₂, less this stack's.", "check_against_measurements": "This method missed its check: for six elements, differences between mean shifts were 0.32 V off, where 0.25 was allowed and predicting no change gives 0.44. That supports a large change's direction, and not its size. The other quantities are unchecked. No measured shift was compared for Zr.", "limits": "There is no silicon channel, gate metal or fixed charge, and the layer was put at the interface by hand. The potentials have no explicit long-range electrostatics. PET-MAD's energies favour large dipoles more than r²SCAN's do, so it probably exaggerates differences between layers. The slab's free faces can set its gap. The melt's height is fixed by an assumed volume for each oxide, which the added thickness mostly repeats.", "note": "This is one small glass. Its step scatters from glass to glass by 0.6 to 1.2 V, depending on the layer, so only the mean of many is a prediction. A state's shares are as the DFT code divides it among the atoms, and another division would give other shares.", "zero_of_the_shifts": "The blank only adds HfO₂ to HfO₂, which should shift nothing, yet its vacuum step lies 0.26 ± 0.05 V from that of the stack with no layer, for an unknown cause. So the zero of these shifts is unsure by about that much, and those from the blank were mostly more negative than the measured ones.", "threshold_shift_of_all_cells_V": {"mean": -0.582, "standard_error": 0.071, "cells": 128, "mean_from_the_stack_with_no_layer": -0.317}, "r2SCAN": {"vacuum_step_hafnia_less_silica_eV": -1.085, "slab_gap_eV": 4.121, "highest_filled_state_shares": {"O": 0.95, "Si": 0.0, "Hf": 0.04, "La": 0.01, "Zr": 0.0}, "lowest_empty_state_shares": {"O": 0.14, "Si": 0.0, "Hf": 0.06, "La": 0.78, "Zr": 0.01}, "threshold_shift_V": -0.918, "largest_force_left_eV_per_angstrom": 0.107, "dopants": {"La": {"effective_coordination_number": 5.32, "oxygen_bond_angstrom": 2.429, "share_of_its_oxygens_on_Si": 0.5, "share_of_its_oxygens_on_Hf": 0.53}, "Zr": {"effective_coordination_number": 5.35, "oxygen_bond_angstrom": 2.09, "share_of_its_oxygens_on_Si": 0.17, "share_of_its_oxygens_on_Hf": 0.75}}, "Si_O_Si_bridges": 40, "oxygens_on_one_Si": 16, "O_O_bonds": 0}, "structure_from_the_learned_potentials": {"cell_angstrom": [10.5, 10.5, 30.0], "elements": "O O Si O Si Si Si O O O O Si O O O O O O O Si O Si O Si O Si Si O O Si O Si O O O O O Si O O Si O Si Si O O Si O O O O Si Si O O O Si O Si O O O O O O O O Si O Si Si O Hf O O Hf O Hf O O Hf O Hf O O O O O Hf Hf O O Hf O O O O Hf O O Hf O O O O O O O Hf Hf O O O O Hf O Hf O Hf Hf O O Hf Hf Hf O O Hf O O Hf O Hf O O O O Hf O Hf O O O O O O La Zr La O Zr O O La O O O La O O La O O La O", "tags": "011100011011011010010101011011011011110001000101111110110001100010011101221111111222212112211211212112111122122121222221122211212222211122112121111111111111111111111", "positions_angstrom": [[1.367, 3.552, 9.191], [1.381, 4.784, 11.5], [7.038, 4.624, 9.639], [2.256, 2.365, 11.339], [2.68, 0.043, 7.396], [1.785, 3.06, 7.695], [7.221, 2.867, 6.08], [3.964, 10.395, 15.654], [9.043, 8.691, 10.982], [1.906, 1.447, 7.628], [6.783, 9.396, 11.707], [3.547, 8.934, 12.535], [5.672, 4.278, 8.783], [9.704, 0.746, 16.369], [4.93, 8.37, 13.168], [3.459, 10.0, 8.742], [10.145, 2.827, 10.965], [0.466, 3.497, 6.769], [2.461, 7.602, 8.721], [0.266, 0.068, 13.641], [6.526, 1.433, 5.678], [2.121, 7.033, 14.656], [8.234, 2.994, 7.432], [7.927, 9.797, 10.616], [9.153, 5.465, 6.702], [6.182, 5.457, 12.59], [8.646, 2.324, 10.995], [6.089, 9.77, 6.912], [7.738, 3.22, 10.029], [6.531, 8.44, 12.982], [8.081, 5.749, 9.02], [0.153, 8.86, 11.036], [1.155, 6.069, 13.739], [5.876, 3.805, 6.292], [0.61, 9.996, 12.128], [0.768, 7.404, 11.414], [6.567, 5.246, 11.051], [1.144, 3.317, 10.744], [10.291, 7.312, 8.015], [7.688, 7.738, 7.49], [4.943, 3.433, 7.603], [6.566, 7.287, 17.463], [8.811, 6.591, 7.823], [9.366, 3.856, 6.549], [3.839, 0.305, 6.248], [3.615, 8.604, 10.934], [5.399, 0.698, 6.645], [3.415, 0.004, 13.01], [9.512, 5.621, 12.463], [6.89, 4.308, 13.645], [4.628, 5.416, 12.798], [0.522, 5.995, 12.202], [6.789, 2.647, 13.324], [5.242, 8.067, 8.702], [5.388, 2.366, 12.684], [1.493, 10.301, 14.757], [3.756, 8.474, 9.274], [8.5, 3.417, 5.16], [6.584, 8.789, 8.08], [2.722, 2.117, 14.706], [9.516, 9.681, 14.156], [1.533, 9.385, 7.099], [3.312, 3.668, 7.393], [7.314, 9.8, 9.129], [6.973, 9.053, 14.39], [0.505, 9.265, 9.492], [5.182, 1.82, 7.835], [6.171, 5.754, 17.842], [8.128, 2.376, 12.514], [2.986, 0.519, 14.536], [1.046, 8.33, 8.278], [8.587, 0.748, 10.679], [8.43, 9.592, 23.306], [4.932, 0.527, 24.833], [10.002, 4.55, 18.756], [10.088, 0.948, 20.944], [5.905, 7.714, 19.969], [6.664, 0.752, 20.968], [10.002, 2.077, 19.262], [0.866, 9.744, 21.049], [6.98, 3.128, 16.37], [10.178, 5.46, 23.024], [1.426, 4.341, 23.31], [3.18, 0.204, 23.021], [3.178, 5.451, 23.015], [5.058, 5.063, 21.14], [10.18, 0.209, 23.013], [3.163, 0.098, 19.461], [8.103, 0.026, 15.317], [6.68, 6.927, 24.406], [1.428, 0.526, 24.834], [0.771, 4.551, 15.936], [4.138, 8.72, 19.841], [1.425, 2.968, 24.784], [2.067, 4.997, 18.364], [4.302, 8.912, 17.873], [4.925, 2.969, 24.788], [0.205, 2.51, 15.744], [3.178, 2.925, 22.828], [8.246, 4.654, 21.214], [6.82, 6.13, 20.925], [8.427, 5.78, 24.84], [0.653, 7.584, 18.808], [5.289, 2.019, 20.529], [3.255, 2.916, 19.41], [8.394, 7.326, 20.147], [10.178, 8.183, 22.827], [6.679, 8.181, 22.823], [8.438, 3.5, 19.543], [10.18, 6.93, 24.412], [4.929, 5.778, 24.829], [1.48, 2.326, 17.332], [10.18, 2.933, 22.826], [8.565, 9.875, 21.223], [3.18, 6.924, 24.402], [3.179, 8.177, 22.819], [10.181, 1.676, 24.408], [6.681, 0.208, 23.016], [6.68, 1.674, 24.411], [3.397, 1.463, 20.902], [3.434, 6.307, 15.278], [8.43, 0.526, 24.834], [1.429, 9.591, 23.305], [3.18, 1.674, 24.412], [3.321, 5.269, 20.073], [9.424, 9.451, 18.821], [8.429, 8.221, 24.779], [1.206, 3.231, 19.282], [4.928, 8.219, 24.777], [8.431, 2.968, 24.781], [4.929, 4.336, 23.309], [6.68, 5.456, 23.018], [8.43, 4.343, 23.311], [9.292, 6.746, 16.597], [6.423, 10.308, 19.252], [8.254, 1.956, 20.929], [1.431, 8.22, 24.778], [4.93, 9.59, 23.305], [7.072, 5.171, 19.063], [10.133, 8.287, 20.388], [1.431, 5.779, 24.835], [1.677, 4.515, 20.975], [6.674, 2.929, 22.83], [8.907, 3.445, 15.72], [7.137, 9.809, 16.854], [6.576, 5.056, 16.414], [3.404, 3.476, 12.836], [7.454, 8.702, 18.696], [4.744, 0.877, 17.836], [1.339, 7.622, 15.969], [0.322, 5.986, 17.527], [4.618, 5.49, 18.178], [2.52, 8.142, 13.511], [3.239, 4.175, 16.563], [7.276, 2.544, 18.171], [4.866, 10.028, 21.312], [6.967, 6.852, 13.059], [8.968, 5.624, 14.68], [0.051, 1.659, 13.864], [3.023, 7.183, 20.18], [0.726, 9.55, 17.242], [1.394, 1.846, 20.915], [7.049, 1.743, 14.727], [5.023, 8.207, 15.871], [5.03, 2.684, 16.44]]}, "structure_after_r2SCAN": {"cell_angstrom": [10.5, 10.5, 30.0], "elements": "O O Si O Si Si Si O O O O Si O O O O O O O Si O Si O Si O Si Si O O Si O Si O O O O O Si O O Si O Si Si O O Si O O O O Si Si O O O Si O Si O O O O O O O O Si O Si Si O Hf O O Hf O Hf O O Hf O Hf O O O O O Hf Hf O O Hf O O O O Hf O O Hf O O O O O O O Hf Hf O O O O Hf O Hf O Hf Hf O O Hf Hf Hf O O Hf O O Hf O Hf O O O O Hf O Hf O O O O O O La Zr La O Zr O O La O O O La O O La O O La O", "tags": "011100011011011010010101011011011011110001000101111110110001100010011101221111111222212112211211212112111122122121222221122211212222211122112121111111111111111111111", "positions_angstrom": [[1.367, 3.552, 9.191], [1.377, 4.754, 11.516], [7.033, 4.636, 9.647], [2.198, 2.3, 11.296], [2.68, 0.043, 7.396], [1.785, 3.06, 7.695], [7.221, 2.867, 6.08], [3.965, 10.504, 15.612], [9.032, 8.694, 10.976], [1.906, 1.447, 7.628], [6.754, 9.384, 11.677], [3.536, 8.983, 12.511], [5.672, 4.278, 8.783], [9.698, 0.811, 16.326], [4.904, 8.401, 13.16], [3.459, 10.0, 8.742], [10.113, 2.842, 10.883], [0.466, 3.497, 6.769], [2.461, 7.602, 8.721], [0.257, 0.074, 13.623], [6.526, 1.433, 5.678], [2.065, 7.118, 14.611], [8.234, 2.994, 7.432], [7.914, 9.799, 10.617], [9.153, 5.465, 6.702], [6.157, 5.474, 12.583], [8.628, 2.332, 10.98], [6.089, 9.77, 6.912], [7.69, 3.213, 10.028], [6.505, 8.459, 12.97], [8.081, 5.749, 9.02], [0.142, 8.849, 11.025], [1.081, 6.162, 13.708], [5.876, 3.805, 6.292], [0.596, 9.978, 12.12], [0.756, 7.381, 11.346], [6.559, 5.284, 11.041], [1.117, 3.303, 10.736], [10.291, 7.312, 8.015], [7.688, 7.738, 7.49], [4.943, 3.433, 7.603], [6.519, 7.378, 17.419], [8.811, 6.591, 7.823], [9.366, 3.856, 6.549], [3.839, 0.305, 6.248], [3.615, 8.619, 10.921], [5.399, 0.698, 6.645], [3.419, 0.058, 12.965], [9.486, 5.614, 12.39], [6.851, 4.311, 13.621], [4.598, 5.417, 12.759], [0.502, 5.99, 12.163], [6.824, 2.654, 13.28], [5.242, 8.067, 8.702], [5.481, 2.31, 12.547], [1.504, 10.364, 14.729], [3.756, 8.474, 9.274], [8.5, 3.417, 5.16], [6.584, 8.789, 8.08], [2.713, 2.194, 14.596], [9.532, 9.674, 14.174], [1.533, 9.385, 7.099], [3.312, 3.668, 7.393], [7.314, 9.8, 9.129], [6.963, 9.114, 14.348], [0.505, 9.265, 9.492], [5.182, 1.82, 7.835], [6.136, 5.837, 17.752], [8.195, 2.431, 12.52], [2.983, 0.59, 14.484], [1.046, 8.33, 8.278], [8.558, 0.753, 10.698], [8.378, 9.692, 23.218], [4.88, 0.628, 24.745], [9.953, 4.635, 18.692], [10.037, 1.044, 20.853], [5.866, 7.825, 19.906], [6.619, 0.843, 20.89], [9.945, 2.164, 19.17], [0.822, 9.838, 20.976], [6.927, 3.232, 16.273], [10.125, 5.56, 22.936], [1.373, 4.441, 23.222], [3.128, 0.304, 22.933], [3.126, 5.551, 22.927], [5.011, 5.145, 21.058], [10.128, 0.309, 22.925], [3.093, 0.186, 19.406], [8.099, 0.077, 15.28], [6.627, 7.027, 24.318], [1.375, 0.626, 24.746], [0.687, 4.633, 15.867], [4.088, 8.809, 19.773], [1.373, 3.068, 24.696], [2.02, 5.072, 18.273], [4.249, 9.022, 17.822], [4.872, 3.07, 24.7], [0.161, 2.568, 15.676], [3.125, 3.026, 22.74], [8.201, 4.751, 21.131], [6.772, 6.224, 20.848], [8.374, 5.88, 24.752], [0.613, 7.671, 18.754], [5.237, 2.091, 20.406], [3.209, 2.994, 19.317], [8.359, 7.404, 20.084], [10.126, 8.283, 22.739], [6.626, 8.281, 22.735], [8.38, 3.593, 19.46], [10.127, 7.03, 24.324], [4.876, 5.878, 24.741], [1.449, 2.397, 17.246], [10.128, 3.033, 22.738], [8.502, 9.969, 21.143], [3.127, 7.025, 24.315], [3.126, 8.277, 22.731], [10.128, 1.776, 24.32], [6.628, 0.308, 22.928], [6.627, 1.774, 24.323], [3.335, 1.561, 20.827], [3.383, 6.401, 15.224], [8.378, 0.626, 24.746], [1.376, 9.691, 23.217], [3.127, 1.774, 24.324], [3.291, 5.342, 19.969], [9.401, 9.55, 18.776], [8.376, 8.322, 24.692], [1.154, 3.312, 19.186], [4.876, 8.319, 24.689], [8.378, 3.068, 24.694], [4.876, 4.437, 23.221], [6.627, 5.556, 22.93], [8.377, 4.443, 23.224], [9.239, 6.813, 16.558], [6.4, 10.411, 19.173], [8.205, 2.056, 20.844], [1.379, 8.32, 24.69], [4.878, 9.691, 23.217], [7.021, 5.258, 18.986], [10.084, 8.376, 20.329], [1.379, 5.879, 24.747], [1.647, 4.604, 20.879], [6.622, 3.029, 22.743], [8.862, 3.478, 15.638], [7.149, 9.87, 16.809], [6.556, 5.161, 16.32], [3.5, 3.382, 12.676], [7.418, 8.795, 18.64], [4.719, 1.032, 17.821], [1.286, 7.704, 15.922], [0.277, 6.08, 17.482], [4.581, 5.566, 18.079], [2.479, 8.216, 13.468], [3.19, 4.272, 16.45], [7.224, 2.641, 18.066], [4.826, 10.125, 21.23], [6.932, 6.869, 13.066], [8.977, 5.668, 14.636], [0.011, 1.664, 13.819], [3.0, 7.256, 20.087], [0.728, 9.648, 17.221], [1.336, 1.946, 20.828], [7.025, 1.772, 14.687], [4.982, 8.301, 15.837], [4.984, 2.783, 16.339]]}, "run_times": ["melt and quench of 2 cells with the learned potential PET-MAD, 64 runs (165 atoms): 2,070 to 5,464 s each on 4 vCPUs (AMD EPYC, Intel Xeon).", "r²SCAN relaxation, 128 runs (165 atoms): 116 to 907 s each on 16 vCPUs (AMD EPYC, Intel Xeon).", "HSE06 single point, 4 runs (165 atoms): 551 to 879 s each on 16 vCPUs (AMD EPYC, Intel Xeon)."]}